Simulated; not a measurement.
{"series": "Wet etching of Ti(OH)₂F–OTi(OH)₃, with 3 further water molecules", "what_changes": "the etchant", "about": "These values are gathered from the members' own records, and the series may have further members that aren't given here. A pair of members is compared in the methods that have both. The methods disagree on it if two put it in opposite orders, each by more than any stated margin, and it's otherwise too close to tell if one is within that margin. Signs are counted likewise. A percentage is null where the mean size is within the margin. Agreement between methods doesn't show that they're right.", "quantities": [{"quantity": "the free-energy barrier at 25 °C, in kJ/mol, as the largest rise from the separate reactants, their complex or an intermediate", "methods_and_checks": ["Each cluster is a free molecule, whose name gives the bond that breaks after a dash, or as atoms 1 and 2 of its SMILES, and one step's rate isn't a film's etch rate. The functionals' values are def2-TZVPD single points by PySCF 2.15.1, in SMD water unless another continuum is named, on B3LYP-D4's structures, which a learned potential proposed, and with B3LYP-D4's vibrations. Any CCSD(T) is Psi4 1.11's DLPNO, with MP2's correction to the basis limit and ωB97M-V's solvation. The separate reactants are the cluster alone, and the etchant with its waters, each at 1 mol/L but for water, which is pure. Every method's barrier is along the path whose top is the lowest found by ωB97M-V, though it may start from a minimum beside that path, and every method's highest free energy is on that same path, which needn't be the lowest by the other methods. These calculations missed their check against measurements. ωB97M-V's barriers are 13 kJ/mol (17%) off on average for molecules in water, and order 49 of 53 clearly different pairs rightly, but its differences are about as far off as the measured ones are large. Against films' etch rates it's 27 kJ/mol (30%) off for Si, Ge and their compounds, and 44 (54%) too low for metals' oxides. It orders only 24 of 35 clear pairs of films rightly, and wrongly makes nitride faster than silica in dilute HF, and Ge slower than Si in H₂O₂.", "A metal starts with at most four neighbours here, fewer than it has in many solids, and so may react far more easily than its film. Its levels include its uptake of water, which is taken to be fast, so they aren't like for like with a nonmetal's. It can take up only the case's own few waters, which it shares with any second metal, so it may still have too few.", {"for": ["OH⁻", "H₃O⁺ (hydrolysis)"], "about": "Water's own path also runs in such a bath, so a barrier above water's doesn't mean that this etchant slows the step."}, {"for": ["HF with H₃O⁺", "HCl"], "about": "The etchant's parts start together, and the cost of bringing them together from a dilute bath is left out."}], "members": [{"member": "water", "note": "Hydrolysis.", "ωB97M-V": 42.0, "PBE0-D3(BJ)": 40.2, "r²SCAN-D4": 45.9, "LC-ωPBE-D3(BJ)": 34.4, "ωB97M-V in C-PCM": 59.9}, {"member": "OH⁻", "note": "Hydrolysis.", "ωB97M-V": 35.9, "PBE0-D3(BJ)": 26.3, "r²SCAN-D4": 30.7, "LC-ωPBE-D3(BJ)": 35.6, "ωB97M-V in C-PCM": 30.3}, {"member": "H₃O⁺ (hydrolysis)", "note": "Hydrolysis.", "ωB97M-V": 46.4, "PBE0-D3(BJ)": 46.0, "r²SCAN-D4": 54.3, "LC-ωPBE-D3(BJ)": 40.0, "ωB97M-V in C-PCM": 58.3}, {"member": "HF", "note": "Binding first.", "ωB97M-V": 48.8, "ωB97M-V in C-PCM": 63.0}, {"member": "F⁻", "note": "Binding first.", "ωB97M-V": 46.2, "PBE0-D3(BJ)": 41.9, "r²SCAN-D4": 42.1, "LC-ωPBE-D3(BJ)": 44.3, "ωB97M-V in C-PCM": 47.8}, {"member": "HF₂⁻", "note": "Binding first.", "ωB97M-V": 54.1, "PBE0-D3(BJ)": 54.3, "r²SCAN-D4": 57.9, "ωB97M-V in C-PCM": 65.9}, {"member": "HF with H₃O⁺", "note": "Binding first. Its zero leaves out the coming together of HF and H₃O⁺ from a dilute bath, whose free energy is +21 kJ/mol by ωB97M-V at 1 mol/L, from three waters round each.", "ωB97M-V": 54.1, "PBE0-D3(BJ)": 56.3, "r²SCAN-D4": 64.4, "LC-ωPBE-D3(BJ)": 46.1, "ωB97M-V in C-PCM": 74.8}, {"member": "HCl", "note": "Binding first. Its zero leaves out the coming together of Cl⁻ and H₃O⁺ from a dilute bath, whose free energy is +22 kJ/mol by ωB97M-V at 1 mol/L, from three waters round each. Its record lists a doubt.", "ωB97M-V": 41.9, "r²SCAN-D4": 45.9}, {"member": "H₂O₂, keeping its O–O bond", "note": "Binding first.", "ωB97M-V": 49.3, "PBE0-D3(BJ)": 39.8, "r²SCAN-D4": 42.9, "LC-ωPBE-D3(BJ)": 42.7}]}, {"quantity": "the path's highest free energy above the separate reactants at 25 °C, in kJ/mol", "methods_and_checks": ["Each cluster is a free molecule, whose name gives the bond that breaks after a dash, or as atoms 1 and 2 of its SMILES, and one step's rate isn't a film's etch rate. The functionals' values are def2-TZVPD single points by PySCF 2.15.1, in SMD water unless another continuum is named, on B3LYP-D4's structures, which a learned potential proposed, and with B3LYP-D4's vibrations. Any CCSD(T) is Psi4 1.11's DLPNO, with MP2's correction to the basis limit and ωB97M-V's solvation. The separate reactants are the cluster alone, and the etchant with its waters, each at 1 mol/L but for water, which is pure. Every method's barrier is along the path whose top is the lowest found by ωB97M-V, though it may start from a minimum beside that path, and every method's highest free energy is on that same path, which needn't be the lowest by the other methods. These calculations missed their check against measurements. ωB97M-V's barriers are 13 kJ/mol (17%) off on average for molecules in water, and order 49 of 53 clearly different pairs rightly, but its differences are about as far off as the measured ones are large. Against films' etch rates it's 27 kJ/mol (30%) off for Si, Ge and their compounds, and 44 (54%) too low for metals' oxides. It orders only 24 of 35 clear pairs of films rightly, and wrongly makes nitride faster than silica in dilute HF, and Ge slower than Si in H₂O₂.", "A metal starts with at most four neighbours here, fewer than it has in many solids, and so may react far more easily than its film. Its levels include its uptake of water, which is taken to be fast, so they aren't like for like with a nonmetal's. It can take up only the case's own few waters, which it shares with any second metal, so it may still have too few.", {"for": ["OH⁻", "H₃O⁺ (hydrolysis)"], "about": "Water's own path also runs in such a bath, so a barrier above water's doesn't mean that this etchant slows the step."}, {"for": ["HF with H₃O⁺", "HCl"], "about": "The etchant's parts start together, and the cost of bringing them together from a dilute bath is left out."}], "members": [{"member": "water", "ωB97M-V": 24.1, "PBE0-D3(BJ)": 36.0, "r²SCAN-D4": 23.1, "LC-ωPBE-D3(BJ)": 26.1, "ωB97M-V in C-PCM": 28.9}, {"member": "OH⁻", "ωB97M-V": -18.4, "PBE0-D3(BJ)": -7.1, "r²SCAN-D4": -19.8, "ωB97M-V in C-PCM": -34.6}, {"member": "H₃O⁺ (hydrolysis)", "ωB97M-V": 15.2, "PBE0-D3(BJ)": 39.7, "r²SCAN-D4": 25.9, "LC-ωPBE-D3(BJ)": 22.7, "ωB97M-V in C-PCM": 13.2}, {"member": "HF", "ωB97M-V": 0.5, "LC-ωPBE-D3(BJ)": 7.5, "ωB97M-V in C-PCM": -2.4}, {"member": "F⁻", "ωB97M-V": 11.9, "PBE0-D3(BJ)": 19.3, "r²SCAN-D4": 2.1, "LC-ωPBE-D3(BJ)": 20.6, "ωB97M-V in C-PCM": -3.4}, {"member": "HF₂⁻", "ωB97M-V": 8.5, "PBE0-D3(BJ)": 19.4, "r²SCAN-D4": -2.3, "LC-ωPBE-D3(BJ)": 20.7, "ωB97M-V in C-PCM": -9.1}, {"member": "HF with H₃O⁺", "ωB97M-V": -24.7, "PBE0-D3(BJ)": 0.8, "r²SCAN-D4": -17.5, "LC-ωPBE-D3(BJ)": -9.9, "ωB97M-V in C-PCM": -41.3}, {"member": "HCl", "ωB97M-V": -1.7, "r²SCAN-D4": 8.2}, {"member": "H₂O₂, keeping its O–O bond", "ωB97M-V": 0.4, "PBE0-D3(BJ)": 18.5, "r²SCAN-D4": -13.2, "LC-ωPBE-D3(BJ)": 11.6}]}, {"quantity": "the free energy of the whole reaction with the neutral reagent, between separate molecules with no explicit water at 25 °C, in kJ/mol", "methods_and_checks": ["Each cluster is a free molecule, whose name gives the bond that breaks after a dash, or as atoms 1 and 2 of its SMILES, and one step's rate isn't a film's etch rate. The functionals' values are def2-TZVPD single points by PySCF 2.15.1, in SMD water unless another continuum is named, on B3LYP-D4's structures, which a learned potential proposed, and with B3LYP-D4's vibrations. Any CCSD(T) is Psi4 1.11's DLPNO, with MP2's correction to the basis limit and ωB97M-V's solvation. The separate reactants are the cluster alone, and the etchant with its waters, each at 1 mol/L but for water, which is pure.", "Against eight measured equilibria, ωB97M-V's net reactions are 28 kJ/mol (109%) too favourable for the four in which HF replaces a borate's OH, and 6 (47%) off on average for the rest.", {"for": ["HF"], "about": "Against the NBS tables (Wagman et al., J. Phys. Chem. Ref. Data 11, Suppl. 2, 1982), ωB97M-V in SMD hydrates a lone HF 14 kJ/mol (43%) too weakly, and a water 4 kJ/mol (16%) too strongly, which by itself makes the side with HF too high."}], "members": [{"member": "water", "ωB97M-V": 6.9, "PBE0-D3(BJ)": 10.3, "r²SCAN-D4": 9.9, "LC-ωPBE-D3(BJ)": 8.1, "CCSD(T)": 20.0, "ωB97M-V in C-PCM": 3.8}, {"member": "HF", "ωB97M-V": -34.2, "PBE0-D3(BJ)": -30.1, "r²SCAN-D4": -33.7, "LC-ωPBE-D3(BJ)": -36.3, "CCSD(T)": -23.3, "ωB97M-V in C-PCM": -32.1}, {"member": "H₃PO₄", "ωB97M-V": 2.7, "PBE0-D3(BJ)": 3.6, "r²SCAN-D4": 6.1, "LC-ωPBE-D3(BJ)": -0.2, "CCSD(T)": 6.4, "ωB97M-V in C-PCM": 7.8}, {"member": "HCl", "ωB97M-V": -16.5, "PBE0-D3(BJ)": -18.0, "r²SCAN-D4": -16.9, "LC-ωPBE-D3(BJ)": -13.8, "CCSD(T)": -13.2, "ωB97M-V in C-PCM": -13.6}, {"member": "H₂O₂, keeping its O–O bond", "ωB97M-V": 6.6, "PBE0-D3(BJ)": 10.9, "r²SCAN-D4": 0.2, "LC-ωPBE-D3(BJ)": 10.9, "CCSD(T)": 10.7, "ωB97M-V in C-PCM": 2.5}], "agreement": {"margin": 4.0, "all methods": {"on_each_member's_sign": {"agree": 2, "disagree": 0, "too_close_to_tell": 3}, "on_each_pair's_order": {"agree": 7, "disagree": 1, "too_close_to_tell": 2}}, "PBE0-D3(BJ) against ωB97M-V": {"on_each_member's_sign": {"agree": 4, "disagree": 0, "too_close_to_tell": 1}, "on_each_pair's_order": {"agree": 8, "disagree": 0, "too_close_to_tell": 2}, "mean_difference": 2.24, "mean_absolute_difference_as_percent_of_the_mean_size": 21.2, "mean_absolute_difference_in_changes_between_members_as_percent_of_their_mean_size": 14.1}, "r²SCAN-D4 against ωB97M-V": {"on_each_member's_sign": {"agree": 3, "disagree": 0, "too_close_to_tell": 2}, "on_each_pair's_order": {"agree": 7, "disagree": 0, "too_close_to_tell": 3}, "mean_difference": 0.02, "mean_absolute_difference_as_percent_of_the_mean_size": 20.5, "mean_absolute_difference_in_changes_between_members_as_percent_of_their_mean_size": 21.8}, "LC-ωPBE-D3(BJ) against ωB97M-V": {"on_each_member's_sign": {"agree": 4, "disagree": 0, "too_close_to_tell": 1}, "on_each_pair's_order": {"agree": 8, "disagree": 0, "too_close_to_tell": 2}, "mean_difference": 0.64, "mean_absolute_difference_as_percent_of_the_mean_size": 19.7, "mean_absolute_difference_in_changes_between_members_as_percent_of_their_mean_size": 18.2}, "CCSD(T) against ωB97M-V": {"on_each_member's_sign": {"agree": 4, "disagree": 0, "too_close_to_tell": 1}, "on_each_pair's_order": {"agree": 8, "disagree": 0, "too_close_to_tell": 2}, "mean_difference": 7.02, "mean_absolute_difference_as_percent_of_the_mean_size": 52.5, "mean_absolute_difference_in_changes_between_members_as_percent_of_their_mean_size": 25.5}, "ωB97M-V in C-PCM against ωB97M-V": {"on_each_member's_sign": {"agree": 2, "disagree": 0, "too_close_to_tell": 3}, "on_each_pair's_order": {"agree": 7, "disagree": 0, "too_close_to_tell": 3}, "mean_difference": 0.58, "mean_absolute_difference_as_percent_of_the_mean_size": 25.9, "mean_absolute_difference_in_changes_between_members_as_percent_of_their_mean_size": 23.2}}}]}